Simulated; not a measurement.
{"formula": "InH4F", "space_group": "C2/c", "property": "relaxed structure and formation energy", "method": {"name": "r²SCAN+rVV10", "program": "dft", "known_error": "On layered crystals in our tests, it missed measured formation enthalpies by 0.08 eV per atom and volumes by 1.9% on average. Its competing phases and elements may have used any of our builds. Put on one zero, their energies agreed within 0.13 meV per atom in nine of ten, but about one magnetic run in fifty ended in another state."}, "notes": ["The hull is built from a list of measured and predicted phases of these elements, in the same method. Most of those were relaxed by a learned potential and then loosely by DFT, which in a few left the potential's cell as it was.", "The states at the Fermi level are averaged over about 0.1 eV.", "The formation energy leaves out zero-point energy, which matters with so much hydrogen.", "A label such as H1 counts that element's sites, in the structure's order.", "The formation energy is relative to fcc In, H₂ molecules and F₂ molecules.", "Our list of phases has no other structure of this formula, so none was compared."], "caution": "Some of these results are doubtful; see the notes after them.", "structure": {"cell": {"a": 3.396, "b": 21.396, "c": 6.271, "beta": 120.13}, "sites": [["In", "4e", 0, 0.2286, 0.25], ["H", "8f", 0.0194, 0.3856, 0.1966], ["H", "8f", 0.0902, 0.012, 0.0314], ["F", "4e", 0, 0.6659, 0.25]], "relaxed_in": "r²SCAN+rVV10", "before_relaxation": {"source": "a calculated one from the Alexandria database", "space_group": "C2/c", "cell": {"a": 3.542, "b": 18.402, "c": 5.867, "beta": 98.97}, "sites": [["In", "4e", 0, 0.2065, 0.25], ["H", "8f", 0.0136, 0.3978, 0.1877], ["H", "8f", 0.0793, 0.0061, 0.0459], ["F", "4e", 0, 0.6321, 0.25]]}}, "values": {"formation_energy_eV_per_atom": -0.557, "energy_above_hull_meV_per_atom": 77, "cohesive_energy_eV_per_atom": 2.7, "band_gap_eV": 0.0, "states_at_fermi_level_per_eV_per_atom": 0.03, "unenhanced_sommerfeld_coefficient_mJ_per_K2_per_mol_of_atoms": 0.08, "density_g_per_cm3": 2.32, "volume_Å3_per_atom": 16.42, "magnetic_order": "none", "dimensions_of_bonding": 2, "is_polar": false, "nearest_neighbours_Å": {"H–H": 0.74, "In–F": 2.16}, "neighbours": {"In": "2 F at 2.16 Å (103° apart) and 2 In at 2.87 Å", "H1": "1 H at 0.75 Å", "H2": "1 H at 0.74 Å", "F": "2 In at 2.16 Å (103° apart)"}, "lowest_mixture_of_other_formulas": [{"formula": "H2", "space_group": "I4/mmm", "share_of_atoms": 0.667, "formation_energy_eV_per_atom": -0.004, "structure_is_from": "the Materials Project"}, {"formula": "InF3", "space_group": "Pnma", "share_of_atoms": 0.222, "formation_energy_eV_per_atom": -2.841, "structure_is_by_analogy": true}, {"formula": "In", "share_of_atoms": 0.111}], "energy_above_that_mixture_meV_per_atom": 77}, "notes_on_the_results": {"notes": ["DFT reaches this structure both by itself and after a learned potential has taken the relaxation's first steps. No distortion of lower symmetry was looked for, except any that an order of spins or orbitals brings, so the crystal may be unstable against one.", "The crystal's relaxation moved far from the starting structure.", "The strongest bonds, judged by their lengths, form layers and separate H₂ groups, and the shortest contact between those is H–H at 2.76 Å. That joins two of one kind of part, and not parts of different kinds.", "The InF₃ in the mixture lies 9 meV per atom below a measured form, which is in space group R-3c (COD 1535574).", "No moments survive from a start with parallel spins.", "It has no gap, as the valence and conduction bands overlap, by at least 0.26 eV.", "Its bands, in r²SCAN+rVV10, touch or overlap only slightly, and that functional can close a real gap."]}, "run_times": {"relaxation_and_ground_state": ["The learned potential PET-MAD, first guess at the structure, which DFT may not use (12 atoms): 21 s on 4 vCPUs (AMD EPYC).", "r²SCAN+rVV10 single point, 3 runs (12 atoms): from 6 s (135 k-points, light settings) to 22 s (60 k-points, spin-polarised) on 4 vCPUs (Intel Xeon), summing to 47 s.", "r²SCAN+rVV10 single point (12 atoms, 135 k-points, spin-polarised, light settings): 6 s on 16 vCPUs (Intel Xeon).", "r²SCAN+rVV10 relaxation, 4 runs (12 atoms): from 10 s (80 k-points, 10 steps) to 28 s (270 k-points, 11 steps) on 16 vCPUs (Intel Xeon), summing to 72 s.", "r²SCAN+rVV10 single point with band energies, 3 runs (12 atoms, 270 k-points): from 7 s (bands at 28 k-points) to 21 s (bands at 1,179 k-points) on 16 vCPUs (Intel Xeon), summing to 38 s.", "Together these used 35 vCPU-minutes."]}}